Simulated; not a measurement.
{"formula": "Cs5NpSe6", "space_group": "C2/m", "property": "Mössbauer parameters", "of": {"nucleus": "237Np"}, "method": {"name": "r²SCAN+rVV10", "program": "dft", "known_error": "In our tests its isomer shifts missed 6 measured ones by 6 mm/s on average, of a range of 92."}, "notes": ["The parameters are for atoms at rest. They are calculated with harder PAW data than usual. Velocities are for the γ ray of 59.54 keV. The coupling is eQVzz, for the ground level's tabulated quadrupole moment Q of +3886 mb (Stone, IAEA, INDC(NDS)-0833, 2021).", "The isomer shift is against NpAl₂, from the density at the nucleus by a straight line that is fitted to the measured shifts of 6 sites. So few sites, of which only one is in a metal, make the known error itself unsure. The one of Np(VI) was missed by 16 mm/s when it was left out of the fit. We haven't compared this nucleus's calculated couplings with measured ones.", "Spin–orbit coupling is left out, which can move the gradients at and beside Np. In our tests it moved some heavy elements' by next to nothing, and Bi's in Bi₂Se₃ by over half.", "The gradients are those of the magnetic state, whose order, uneven filling of the orbitals or slight distortion can give a site a gradient or an asymmetry that the structure's symmetry forbids.", "The remaining notes are on the crystal's structure and ground state.", "A partly filled 5f shell has several states in r²SCAN, and a calculation can end in one that is up to 0.1 eV per atom above the lowest, with another gap and another ranking of the magnetic orders.", "The ground state's moments on neptunium are the spins alone, without the orbital moments that spin–orbit coupling brings. The real moments on neptunium, and their order, may be quite different, or they may vanish.", "r²SCAN+rVV10 can give a metal moments that are too large, or that the real one lacks, and can choose the wrong order."], "caution": "The crystal's structure or ground state is in some doubt; see the notes after the results.", "structure": {"cell": {"a": 8.661, "b": 14.542, "c": 8.166, "beta": 110.18}, "sites": [["Cs", "2a", 0, 0, 0], ["Cs", "4g", 0, 0.3126, 0], ["Cs", "4h", 0, 0.1613, 0.5], ["Np", "2d", 0, 0.5, 0.5], ["Se", "4i", 0.3221, 0, 0.7133], ["Se", "8j", 0.1964, 0.3681, 0.6992]], "relaxed_in": "r²SCAN+rVV10", "starting_structure": "a calculated one from the Alexandria database"}, "values": {"sites": {"Np": {"isomer_shift_mm_per_s": -25, "quadrupole_coupling_mm_per_s": null}}}, "ground_state": {"method": "r²SCAN+rVV10", "program": "dft", "energy_above_hull_meV_per_atom": 117, "magnetic_order": "antiferromagnetic", "kind_of_order_is_decided_in_this_method": false}, "notes_on_the_results": {"notes": ["At Np the calculation gives a quadrupole coupling eQVzz of −3.29 mm/s, from Vzz = −1.68 at 49° to its shortest bond (to Se) and η = 0.05, with Vzz in 10²¹ V/m².", "No quadrupole coupling is given as a value, since the f shell may be partly filled, and this calculation can't be relied on for which of its orbitals are filled.", "No hyperfine field is given, since at Np it usually comes mostly from the 5f electrons' orbital moment, which needs spin–orbit coupling.", "The remaining notes are on the crystal's structure and ground state.", "The magnetic order is undecided, since a last start reached a state below the one that is given, and no other orders were tried there.", "The magnetic order is in doubt, since the runs that ranked the orders may have filled the orbitals differently.", "Relaxed from the opposed order's symmetrised structure and larger moments, the crystal reaches a state with parallel spins that lies 8.9 meV per Np below the state that is given.", "The ground state's Fermi level lies about 0.2 eV below a gap of about 0.7 eV, with 2 holes between them for every 24 atoms. r²SCAN puts the filled 5f levels of neptunium too high and the empty ones too low, which can close a gap."]}, "run_times": {"this_property": ["r²SCAN+rVV10 single point with electric field gradients, 2 runs (24 atoms, spin-polarised, 800 eV cutoff): 7.1 min (100 k-points) and 16 min (224 k-points) on 32 vCPUs."]}}